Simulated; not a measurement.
{"formula": "Ba5V3O12F", "space_group": "P6_3/m", "property": "point defect", "of": {"defect": "F vacancy"}, "method": {"name": "DD-RSH-CAM supercell at one k-point, with the atoms held where r²SCAN left them after a search in PBEsol, and corrected for its size", "program": "VASP 6.6.1, with our DFT code for the band gap and the permittivities, and pydefect 0.10.1 for the correction", "known_error": "Seven anion vacancies' levels were 0.2 eV from measured ones on average."}, "notes": ["Charges from +1 to −1 were calculated, in a supercell of 84 atoms whose images lie 10.4 Å apart. There, at one mean-value k-point, away from Γ, VASP relaxed seven defect structures with PBEsol, and then, with r²SCAN, the best at each charge that the defect held. A relaxation stops, often at its first step in the second functional, once it is predicted to gain under 4 meV more in the first or 8 meV in the second, and that gain is counted. One that runs out of steps may have up to 50 meV left. The size correction (after Kumagai and Oba) uses a static permittivity of 10.0 to 10.6 by axis.", "VASP then ran DD-RSH-CAM on three of the defect's structures and on the perfect cell, with the atoms held. Those are the states that were stable in r²SCAN or might become so, and the hybrid hasn't tested any other charge. The valence-band top is the perfect cell's highest level, moved by r²SCAN's step from its k-point to the true top, and the gap of 7.9 eV is DD-RSH-CAM's by our DFT code. DD-RSH-CAM's share of exact exchange falls from 100% at short range to 31% at long range, which is the inverse of the crystal's electronic permittivity, and is half way between at 0.4 Å. Where a band edge is made of d levels whose shell isn't full, DD-RSH-CAM's gap can be far too wide: by 1 to 3 eV in the monoxides from MnO to NiO (Liu et al., 2020, J. Phys.: Condens. Matter 32, 015502). In our tests it is 0.7 eV too wide in TiO₂, whose shell is empty, and in LiCoO₂, whose cobalt has no moment, it is 6.5 eV where HSE06 gives 4.2.", "Each charge's spin was chosen at a k-point that splits degenerate levels, and in PBEsol unless another came close there, so a higher one may be the true one.", "The remaining notes are on the crystal's structure and ground state.", "In our tests on thirteen oxides of pentavalent V, the gap in r²SCAN was from 13% narrower than the measured one to 30% wider, and more often wider."], "caution": "Some of these results are doubtful; see the notes after them.", "structure": {"cell": {"a": 10.448, "c": 7.871}, "sites": [["Ba", "4f", "1/3", "2/3", 0.0006], ["Ba", "6h", 0.0151, 0.2552, 0.25], ["V", "6h", 0.4015, 0.3677, 0.25], ["O", "6h", 0.1549, 0.6739, 0.25], ["O", "6h", 0.5339, 0.1249, 0.25], ["O", "12i", 0.0918, 0.3466, 0.5765], ["F", "2a", 0, 0, 0.25]], "relaxed_in": "r²SCAN", "starting_structure": "a calculated one from the Materials Cloud three-dimensional crystals database, as copied in the data set Massive Atomic Diversity"}, "values": {"host_band_gap_eV": 7.92, "stable_charges": [1, 0, -1], "transition_levels": [{"charges": "+1/0", "above_valence_band_eV": 6.04, "below_conduction_band_eV": 1.88}, {"charges": "0/-1", "above_valence_band_eV": 6.31, "below_conduction_band_eV": 1.61}]}, "ground_state": {"method": "r²SCAN", "program": "our DFT code", "energy_above_hull_meV_per_atom": 0, "magnetic_order": "none"}, "notes_on_the_results": {"notes": ["As the Fermi level rises through the gap, the defect's charge goes from +1 to 0, then −1. (+1/0) lies 6.04 eV above the valence-band top and 1.88 eV below the conduction-band bottom. (0/−1) lies 6.31 eV above the valence-band top and 1.61 eV below the conduction-band bottom.", "Counting from the valence-band top, the study from r²SCAN's energies, in HSE06's gap of 5.7 eV, has (+1/0) at 4.55 eV; (0/−1) at 5.08 eV. That puts (+1/0) 1.13 eV and (0/−1) 0.60 eV below HSE06's conduction-band bottom.", "At a charge of +1, its 3 nearest Ba (at first 2.59 Å away) move about 0.15 Å outwards. At a charge of 0, with one unpaired electron and 76% of the atoms' spin on three Ba and two V, its 3 nearest Ba (at first 2.59 Å away) move about 0.05 Å outwards. At a charge of −1, with two unpaired electrons and 73% of the atoms' spin on one V, its 3 nearest Ba (at first 2.59 Å away) move by under 0.05 Å on average.", "At a charge of −1, DD-RSH-CAM leaves a force of 3.6 eV/Å, net of any in the perfect cell, on an atom, so that state might gain up to some tenths of an eV by relaxing.", "In the study in r²SCAN, the last electron at a charge of −1 is bound hardly more deeply, if at all, than one that traps itself in the perfect crystal, which gains 0.89 eV with its self-interaction avoided. So it may belong or pass to the host, and that charge may not be stable."]}, "run_times": {"this_property": ["Our DFT code, r²SCAN DFPT permittivity and Born charges with their ground state (42 atoms, 3×3×3 k-mesh, further k-points of its own for the field's response): 34 s on 16 vCPUs (AMD EPYC).", "Our DFT code, RPA@r²SCAN dielectric matrix at one q-point with its ground state (42 atoms, 1 k-point, 3,104 empty bands, 100 eV screening cutoff): 1.7 min on 16 vCPUs (AMD EPYC).", "Our DFT code, DD-RSH-CAM single point (42 atoms, 12 k-points): 3.3 min on 16 vCPUs (Intel Xeon).", "Our DFT code, DD-RSH-CAM's screened stand-in single point with band energies (42 atoms, 12 k-points, bands at 2 k-points): 5.3 min on 16 vCPUs (Intel Xeon).", "Our DFT code, r²SCAN single point (42 atoms, 3×3×3 k-mesh): 34 s on 4 vCPUs (Intel Xeon).", "Our DFT code, HSE06 single point with band energies (42 atoms, 12 k-points, bands at 2 k-points): 5.6 min on 16 vCPUs (Intel Xeon).", "Our DFT code, r²SCAN single point with band energies (42 atoms, 36 k-points, bands at 4 k-points): 8 s on 16 vCPUs (AMD EPYC).", "Our DFT code, r²SCAN DFPT Γ-point phonons, permittivity and Born charges with their ground state (42 atoms, 3×3×3 k-mesh, further k-points of its own for the field's response): 3.0 min on 16 vCPUs (AMD EPYC).", "pydefect, finite-size charge corrections, 8 runs: 2 to 3 s each on 4 vCPUs, summing to 20 s.", "Its runs, timed or not, include those on the perfect crystal, and the semilocal search for the defect's structures."]}}